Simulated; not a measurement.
{"formula": "YNi4Au", "space_group": "F-43m", "property": "magnetic ordering temperature, exchange couplings and magnons", "method": {"name": "r²SCAN linear response, with a classical Monte Carlo", "program": "The DFT code and UppASD 6.0.2"}, "notes": ["The spins are turned slightly, with all the electrons free to relax, and the energy is mapped on E = −Σ J e·e over pairs of unit vectors, so a positive J favours parallel spins.", "The Curie–Weiss temperature is much rougher than an ordering temperature, and can have the wrong sign where couplings compete.", "A coupling's neighbours are the number of such pairs that an atom of its first site has, on average.", "The values leave out spin–orbit coupling."], "caution": "Some of these results are doubtful; see the notes after them.", "values": {"curie_temperature_K": 141, "mean_field_temperature_K": 231, "curie_weiss_temperature_K": 231, "model_keeps_the_order": true, "magnon_bandwidth_meV": 531, "mean_spins_with_what_they_induce_μB": {"Ni": 0.35}, "chief_couplings": [{"pair": "Ni–Ni", "distance_Å": 2.43, "neighbours": 3, "J_meV": 10.9}, {"pair": "Ni–Ni", "distance_Å": 2.47, "neighbours": 3, "J_meV": 7.7}, {"pair": "Ni–Ni", "distance_Å": 4.24, "neighbours": 12, "J_meV": 1.1}, {"pair": "Ni–Ni", "distance_Å": 4.9, "neighbours": 6, "J_meV": -1.5}, {"pair": "Ni–Ni", "distance_Å": 4.9, "neighbours": 6, "J_meV": 0.1}, {"pair": "Ni–Ni", "distance_Å": 6.46, "neighbours": 12, "J_meV": 0.26}, {"pair": "Ni–Ni", "distance_Å": 7.34, "neighbours": 18, "J_meV": {"from": -1.1, "to": 0.4}}]}, "structure": {"cell": {"a": 6.924}, "sites": [["Y", "4a", 0, 0, 0], ["Ni", "16e", 0.624, 0.624, 0.624], ["Au", "4c", 0.25, 0.25, 0.25]], "relaxed_in": "r²SCAN", "starting_structure": "a calculated one, made by putting other elements into a structure from the Materials Project or the Crystallography Open Database and relaxing it with the learned potential PET-OMat"}, "ground_state": {"method": "r²SCAN", "program": "dft", "energy_above_hull_meV_per_atom": 32, "magnetic_order": "ferromagnetic"}, "notes_on_the_results": {"notes": ["In this calculation it is a metal. The moment on Y (0.11 μB) counts as induced, and not as a spin. Induced moments are by Hirshfeld's partitioning.", "All of one atom's couplings add up to: Ni +59.7 meV. The model fades them out between 12 and 24 Å, and each sum is of the faded ones, though the chief couplings are given whole.", "In the model this order is stable against every small turn, so no spiral, canting or other order lies lower.", "Moments this small change their size as they turn, which the model leaves out, so the temperatures may be wrong by a factor of two or more. Couplings that oppose this order cancel 31% of those that favour it. The Monte Carlo's figure is sensitive to errors in that share.", "The magnons are from linear spin-wave theory without anisotropy, and the stiffness D of ħω = Dq² is 117 meV Å². That is an exchange stiffness A of 0.79 pJ/m. But the long waves depend too much on distant couplings for that to be given as a value. The higher magnons would be broadened by the electrons' spin flips. The model holds these small moments at a fixed size, so its magnons may be far off.", "The response is on a k-mesh of 1,000 points, with a smearing of 0.1 eV.", "A metal's distant couplings converge slowly. In our test on 142 metals of up to 16 atoms, by the force theorem, a k-mesh 1.5 times as fine, with the couplings faded out by 36 Å, changed the mean-field temperature by a median 1%. It changed those stiffnesses and magnon speeds that we would give as values by a median 3%, and one in ten by over 14%, and it reversed the order's stability against small turns in 9 of the metals.", "The remaining notes are on the crystal's structure and ground state.", "DFT often gives a metal weak moments that the real one lacks, so this one's may not be real."]}, "run_times": {"this_property": ["r²SCAN single point (6 atoms, 6×6×6 k-mesh, spin-polarised, light settings): 9 s on 4 vCPUs (AMD EPYC).", "r²SCAN single point with exchange couplings (6 atoms, 10×10×10 k-mesh, spin-polarised): 14 min on 8 vCPUs (Intel Xeon).", "UppASD, classical Heisenberg Monte Carlo temperature scan with the model's ground state and spin waves (4 spins and 5,480 couplings per cell, supercells of some thousands of spins): 9.1 min on 4 vCPUs (AMD EPYC).", "Together these used 2.5 vCPU-hours."]}}